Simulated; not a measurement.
{"formula": "Ba3Bi4O12", "space_group": "Im-3m", "property": "surface energy and work function", "of": {"face": "(1 1 0)", "terminations": ["half a plane of O, with O at 1.31 Å beneath it as cut", "half a plane of O, with BaBi2O2 at 1.58 Å beneath it as cut"]}, "method": {"name": "r²SCAN on a slab", "program": "dft", "known_error": "In our r²SCAN tests, work functions were 0.2 eV too low on average and up to 0.7 (37 faces of 16 crystals), and five elements' mean surface energies within 21% of measurement; compounds' are untested."}, "notes": ["The surface stress is rough: in our test on one face of a metal, it went from 0.8 to 1.9 N/m with the mesh and the thickness.", "The cut leaves half of one plane on each side, and a face that ends in a whole plane can have very different values.", "The cut breaks 17.4 Ba–O (2.89 to 3.03 Å) and 7.7 Bi–O (2.14 Å) bonds per nm², for the two new faces together.", "The slab's two sides differ, so its energy and stress are their means, and any pair of numbers is in the order of the terminations.", "The slab is bare and stoichiometric. A learned potential (PET-OMat) chose its cut and starting positions, from which r²SCAN relaxed it, with its middle held. A reconstruction may have been missed, and no other thickness was tried.", "The values leave out spin–orbit coupling."], "caution": "The crystal's structure or ground state is in some doubt; see the notes after the results.", "values": {"mean_surface_energy_J_per_m2": 1.02, "work_function_eV": [5.62, 6.64], "mean_tensile_surface_stress_averaged_over_directions_N_per_m": 0.5, "outer_atoms_move_out_from_slab_middle_A": [{"O": -0.4}, {"O": -0.29}]}, "structure": {"cell": {"a": 8.556}, "sites": [["Ba", "6b", 0, 0.5, 0.5], ["Bi", "8c", 0.25, 0.25, 0.25], ["O", "24h", 0, 0.2612, 0.2612]], "relaxed_in": "r²SCAN", "starting_structure": "a calculated one from the Alexandria database", "slab": {"atoms": 38, "thickness_A": 12.1, "surface_cell": {"a": 7.41, "b": 7.41, "gamma": 109.5}}}, "ground_state": {"method": "r²SCAN", "program": "dft", "energy_above_hull_meV_per_atom": 21, "magnetic_order": "none"}, "notes_on_the_results": {"notes": ["Another cut of this face gives 1.24 J/m², as the mean of its two sides.", "Another cut of this face gives 1.18 J/m².", "The remaining notes are on the crystal's structure and ground state.", "The crystal's relaxation began in space group Im-3 with 19 atoms in the primitive cell, and ended within 0.03 Å of the higher symmetry of space group Im-3m.", "By the formula's charges, its Bi has a partly filled s shell, so in the real crystal those ions may split into two valences and open a gap. In our tests BaBiO₃, SrBiO₃ and BiO₂ were metals with one Bi site, but had gaps in lower forms with two."]}, "run_times": {"this_property": ["The learned potential PET-OMat, first guess at the structure, which DFT may not use (19 atoms): 8 s on 4 vCPUs (Intel Xeon).", "The learned potential PET-OMat, screening and relaxations of candidate slabs, 4 runs: from 71 s (at most 112 atoms, 1 face) to 6.5 min (at most 112 atoms, 6 faces) on 16 vCPUs (AMD EPYC), summing to 12 min.", "r²SCAN relaxation in a fixed cell, 6 runs (cell with vacuum): from 32 s (38 atoms, 25 k-points, 6 steps) to 8.8 min (76 atoms, 15 k-points, 7 steps) on 16 vCPUs, summing to 15 min.", "r²SCAN single point, 9 runs: from 33 s (19 atoms, 672 k-points) to 3.1 min (38 atoms, 64 k-points, cell with vacuum) on 16 vCPUs, summing to 15 min.", "r²SCAN single point with band energies (76 atoms, 28 k-points, bands at 17 k-points, cell with vacuum): 10 min on 16 vCPUs (Intel Xeon).", "Together these used 14 vCPU-hours.", "These runs were for 6 cuts of its faces together."]}}